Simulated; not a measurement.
{"formula": "BaTiTeO6", "space_group": "P-31c", "property": "effective masses", "method": {"name": "r²SCAN without spin–orbit coupling or phonons, as the bare bands' conductivity masses, averaged over each edge's carriers at 300 K", "program": "The DFT code and BoltzTraP2 26.3.1", "known_error": "We have no test on bands as narrow as its holes', whose masses depend strongly on the functional, and whose real carriers often hop as small polarons, while in our tests the electrons' masses of 12 semiconductors were 8% off HSE06's."}, "notes": ["A carrier's mass is the harmonic mean over directions.", "The distance to the next band is the least at one k-point, among the states within 0.1 eV of the edge.", "Values are capped at 50 mₑ. A heavier mass is only rough, and the interpolation's noise can make it far too light.", "The remaining notes are on the crystal's structure and ground state.", "In a wide-gap oxide of Ti, V, Nb, Ta, Mo or W, the gap in r²SCAN is typically 0 to 15% below the measured edge of absorption, by our tests."], "structure": {"cell": {"a": 5.233, "c": 11.494}, "sites": [["Ba", "2b", 0, 0, 0], ["Ti", "2c", "1/3", "2/3", 0.25], ["Te", "2d", "2/3", "1/3", 0.25], ["O", "12i", 0.0058, 0.3938, 0.6548]], "relaxed_in": "r²SCAN", "starting_structure": "a calculated one from the Alexandria database"}, "values": {"electron_mass_mₑ": 1.2, "electron_masses_by_direction_mₑ": {"in the ab plane": 0.8, "along c": "over 50"}, "electron_density_of_states_mass_mₑ": 3.0, "effective_density_of_conduction_states_at_300_K_per_cm3": 1.3e+20, "conduction_bottom_at": "Γ", "distance_to_the_next_conduction_band_eV": 0.0, "hole_mass_mₑ": 3.4, "hole_masses_by_direction_mₑ": {"in the ab plane": 3.7, "along c": 2.9}, "hole_density_of_states_mass_mₑ": 5.3, "effective_density_of_valence_states_at_300_K_per_cm3": 3e+20, "valence_top_at": "Γ", "distance_to_the_next_valence_band_eV": 0.04}, "ground_state": {"method": "r²SCAN", "program": "dft", "energy_above_hull_meV_per_atom": 0, "magnetic_order": "none"}, "notes_on_the_results": {"notes": ["Electrons, whose edge lies at Γ: 0.80 mₑ in the ab plane and 320 along c, with a harmonic mean of 1.19. Their density-of-states mass, with all bands and valleys, is 2.96 mₑ. Two bands meet at the edge."]}, "run_times": {"this_property": ["r²SCAN single point with band energies (18 atoms, 48 k-points, bands at 35 k-points): 15 s on 4 vCPUs (AMD EPYC).", "r²SCAN single point with band energies, 4 runs (18 atoms, 48 k-points): from 11 s (bands at 105 k-points) to 29 s (bands at 320 k-points) on 16 vCPUs (AMD EPYC), summing to 75 s.", "BoltzTraP2, band interpolation and Boltzmann transport (18 atoms, 8 bands, 268 irreducible k-points): 5 s on 4 vCPUs (AMD EPYC).", "Together these used 21 vCPU-minutes."]}}